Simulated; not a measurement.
{"formula": "SiS2", "space_group": "P-3m1", "property": "infrared spectrum", "method": {"name": "r²SCAN+rVV10, from the harmonic vibrations at Γ and the Born charges, with the response to a field in r²SCAN", "program": "dft", "known_error": "In our tests of r²SCAN on 200 measured infrared and Raman lines of 41 crystals, half of the frequencies were within 1.6% and nine in ten within 7%, soft ones worst, but no intensity was compared with a measurement."}, "notes": ["By symmetry, the optical modes are A1g + Eg, seen in Raman spectra alone; and A2u + Eu, seen in infrared spectra alone.", "Only a few kinds of bond are examined in naming a mode's motion, so it may also stretch others.", "The lines are at their harmonic, transverse frequencies. Stability away from Γ wasn't calculated. Intensities are areas, averaged over directions and for a mole of the formula as it's written. A relative one has the largest as 100, and is null where symmetry forbids the line. Brackets give the direction of the field that is absorbed. Only the main shares of the kinetic energy are given.", "The remaining notes are on the crystal's structure and ground state.", "The gap in r²SCAN+rVV10 is typically 20 to 30% too narrow, by our tests."], "caution": "The crystal's structure or ground state is in some doubt; see the notes after the results.", "structure": {"cell": {"a": 3.281, "c": 5.894}, "sites": [["Si", "1a", 0, 0, 0], ["S", "2d", "1/3", "2/3", 0.2229]], "relaxed_in": "r²SCAN+rVV10", "starting_structure": "a calculated one from the Open Quantum Materials Database"}, "values": {"infrared_active_lines": 2, "strongest_line_cm-1": 353, "its_intensity_km_per_mol": 1787, "total_intensity_km_per_mol": 1878, "highest_polar_longitudinal_frequency_cm-1": 592, "lines": [{"frequency_cm-1": 239, "symmetry": "Eg", "relative_intensity": null, "raman_active": true, "kinetic_energy": "S 100%"}, {"frequency_cm-1": 353, "symmetry": "Eu (⊥ c)", "relative_intensity": 100, "raman_active": false, "kinetic_energy": "Si 70%, S 30%", "motion": "stretches Si–S"}, {"frequency_cm-1": 384, "symmetry": "A1g", "relative_intensity": null, "raman_active": true, "kinetic_energy": "S 100%"}, {"frequency_cm-1": 576, "symmetry": "A2u (∥ c)", "relative_intensity": 5, "raman_active": false, "kinetic_energy": "Si 70%, S 30%", "motion": "stretches Si–S"}]}, "ground_state": {"method": "r²SCAN+rVV10", "program": "dft", "energy_above_hull_meV_per_atom": 98, "magnetic_order": "none"}, "notes_on_the_results": {"notes": ["The Born charges, as means over directions and each element's atoms, are 3.27 for Si and −1.64 for S. A line's dipole needn't follow from the mean Born charges, since their principal values run from 1.35 to 4.23 for Si and from −2.12 to −0.68 for S.", "The remaining notes are on the crystal's structure and ground state.", "The crystal lies 98 meV per atom above another structure of this formula, one from the Materials Project in space group P2_1/c.", "Another structure of this formula, a measured one (COD 1010272) in space group Ibam, whose strongest bonds, judged by their lengths, form chains, lies 91 meV per atom below the crystal."]}, "run_times": {"this_property": ["r²SCAN+rVV10 finite-difference Γ-point phonons with their ground state (3 atoms, 320 k-points): 13 s on 4 vCPUs (AMD EPYC).", "r²SCAN DFPT permittivity and Born charges with their ground state (3 atoms, 320 k-points, further k-points of its own for the field's response): 7 s on 4 vCPUs (Intel Xeon 6975P-C).", "Together these used 80 vCPU-seconds."]}}